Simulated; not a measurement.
{"material": "amorphous SiO₂/largely crystalline HfO₂ with an oxide layer of 50% Ra and 50% Zr", "family": "dipole layers between amorphous silica and largely crystalline hafnia", "design": {"dopant": "Zr", "codopant": "Ra", "share": 50}, "added_cations_1e14_per_cm2": {"Ra": 3.63, "Zr": 3.63}, "method": "Learned potentials made this structure. NEP89 quenched the two films, and PET-MAD relaxed them, and then, with every mass set to 25 u, melted the middle of the stack at 5000 K, held it at 3200 K for 4.5 ps, cooled it to 1400 K in 9 ps and then to 100 K, and relaxed it. r²SCAN at 500 eV (PAW, Γ point, dipole correction) then relaxed it for up to 12 steps, towards 0.12 eV/Å. Atoms tagged 0 stayed where the potentials put them, and those tagged 2 moved as one body. The undoped stacks' and crystalline oxides' values were calculated beforehand in the DFT code, with the same PAW files. A threshold shift is the vacuum step of a blank, which is the same stack with a layer of HfO₂, less this stack's.", "check_against_measurements": "This method missed its check: for six elements, differences between mean shifts were 0.32 V off, where 0.25 was allowed and predicting no change gives 0.44. That supports a large change's direction, and not its size. The other quantities are unchecked. No measured shift was compared for Ra. No measured shift was compared for Zr.", "limits": "There is no silicon channel, gate metal or fixed charge, and the layer was put at the interface by hand. The potentials have no explicit long-range electrostatics. PET-MAD's energies favour large dipoles more than r²SCAN's do, so it probably exaggerates differences between layers. The slab's free faces can set its gap. The melt's height is fixed by an assumed volume for each oxide, which the added thickness mostly repeats.", "note": "This is one small glass. Its step scatters from glass to glass by 0.6 to 1.2 V, depending on the layer, so only the mean of many is a prediction. A state's shares are as the DFT code divides it among the atoms, and another division would give other shares.", "zero_of_the_shifts": "The blank only adds HfO₂ to HfO₂, which should shift nothing, yet its vacuum step lies 0.26 ± 0.05 V from that of the stack with no layer, for an unknown cause. So the zero of these shifts is unsure by about that much, and those from the blank were mostly more negative than the measured ones.", "threshold_shift_of_all_cells_V": {"mean": -0.737, "standard_error": 0.071, "cells": 128, "mean_from_the_stack_with_no_layer": -0.472}, "r2SCAN": {"vacuum_step_hafnia_less_silica_eV": -1.065, "slab_gap_eV": 4.022, "highest_filled_state_shares": {"Si": 0.02, "O": 0.93, "Hf": 0.01, "Zr": 0.01, "Ra": 0.03}, "lowest_empty_state_shares": {"Si": 0.02, "O": 0.52, "Hf": 0.18, "Zr": 0.07, "Ra": 0.21}, "threshold_shift_V": -1.239, "largest_force_left_eV_per_angstrom": 1.675, "dopants": {"Ra": {"effective_coordination_number": 7.07, "oxygen_bond_angstrom": 2.886, "share_of_its_oxygens_on_Si": 0.5, "share_of_its_oxygens_on_Hf": 0.46}, "Zr": {"effective_coordination_number": 4.96, "oxygen_bond_angstrom": 2.061, "share_of_its_oxygens_on_Si": 0.6, "share_of_its_oxygens_on_Hf": 0.35}}, "Si_O_Si_bridges": 41, "oxygens_on_one_Si": 14, "O_O_bonds": 0}, "structure_from_the_learned_potentials": {"cell_angstrom": [10.5, 10.5, 30.0], "elements": "Si O Si Si Si O O Si O O Si O O O O O Si O Si O O O O Si O Si Si O O O O Si O O O Si Si Si O O O Si Si Si Si O Si O O O O O O Si O O Si O O O O O O O O O Si O O Si O O Hf Hf O O O O Hf O Hf O O O O O O O Hf O O O O Hf Hf O O O Hf Hf O O Hf Hf O O O Hf O O O O O O O Hf Hf O Hf O O O O O O O O Hf O Hf O Hf Hf O O Hf O Hf O Hf O Hf Hf O Zr Zr O Ra O O O O O O O Zr O O Ra Ra Zr O O Ra", "tags": "00010100000110000111010101100011010000111011011010101100001101001110101121222121112211121121222212212221221122112221221111221112121121122122111111111111111111111111", "positions_angstrom": [[4.517, 4.554, 6.39], [3.075, 4.313, 7.084], [4.161, 9.939, 6.407], [0.809, 0.285, 13.611], [8.043, 7.101, 6.473], [4.237, 0.591, 10.436], [4.951, 3.144, 5.734], [3.866, 0.668, 8.888], [1.1, 3.578, 8.75], [8.564, 9.489, 8.839], [5.426, 1.963, 6.751], [3.322, 7.881, 13.91], [0.373, 1.286, 12.38], [9.339, 2.092, 8.478], [1.422, 2.11, 6.643], [8.844, 5.83, 5.876], [1.598, 0.598, 7.224], [1.204, 1.15, 14.941], [5.383, 0.004, 11.389], [6.426, 9.568, 10.542], [9.036, 8.365, 6.535], [6.207, 1.271, 12.02], [6.899, 2.22, 7.316], [9.702, 0.657, 17.383], [2.257, 0.732, 8.702], [5.779, 5.629, 11.454], [8.066, 9.552, 10.378], [7.51, 6.721, 7.971], [4.508, 1.939, 8.105], [8.569, 0.456, 6.582], [8.678, 8.296, 11.184], [7.732, 1.051, 12.522], [5.689, 4.797, 7.497], [3.776, 3.082, 14.313], [2.621, 10.382, 6.188], [6.006, 6.187, 8.269], [9.541, 4.578, 6.592], [8.461, 1.982, 7.097], [5.861, 5.809, 9.848], [7.24, 5.882, 12.124], [8.517, 0.367, 11.26], [9.264, 9.726, 7.372], [5.002, 4.039, 13.833], [1.06, 5.241, 13.358], [1.624, 3.633, 7.197], [3.138, 1.706, 16.899], [3.462, 9.517, 13.639], [5.227, 0.574, 5.936], [2.068, 9.979, 12.972], [0.638, 4.596, 6.333], [0.389, 3.783, 13.018], [5.017, 7.252, 7.549], [7.583, 0.224, 13.906], [3.638, 6.523, 13.08], [9.304, 4.631, 8.226], [4.519, 5.859, 5.399], [5.155, 7.275, 5.922], [0.322, 10.137, 7.416], [7.311, 9.173, 16.917], [4.69, 6.779, 11.888], [6.736, 7.377, 5.538], [7.983, 7.778, 14.481], [4.384, 8.617, 5.501], [4.37, 9.854, 8.047], [6.328, 3.741, 14.7], [9.877, 3.348, 10.702], [10.107, 2.668, 12.138], [8.979, 3.137, 6.075], [2.286, 5.832, 12.47], [10.008, 3.449, 9.111], [5.251, 4.242, 12.18], [8.598, 2.437, 12.793], [3.709, 2.912, 23.08], [2.05, 6.488, 20.428], [8.952, 1.502, 22.595], [3.711, 1.54, 24.555], [1.962, 4.03, 22.778], [3.667, 0.179, 20.639], [0.21, 2.916, 23.076], [7.198, 2.662, 20.966], [5.414, 1.301, 20.425], [0.288, 5.397, 20.187], [5.458, 1.502, 22.594], [3.707, 6.8, 24.526], [0.34, 1.729, 17.599], [0.139, 7.853, 20.971], [7.223, 0.15, 20.535], [1.964, 9.287, 22.766], [5.494, 6.573, 20.474], [1.644, 5.064, 14.832], [7.21, 4.361, 24.599], [8.746, 5.17, 18.705], [3.706, 4.358, 24.601], [0.213, 8.17, 23.047], [5.458, 5.508, 24.164], [8.958, 4.027, 22.784], [9.035, 8.013, 18.966], [3.715, 9.596, 24.585], [8.962, 0.246, 24.172], [0.189, 9.216, 19.455], [5.457, 4.028, 22.789], [0.212, 4.361, 24.593], [7.212, 8.167, 23.051], [3.783, 4.092, 19.097], [0.209, 6.8, 24.518], [5.455, 6.755, 22.572], [3.773, 2.66, 20.884], [8.983, 6.522, 20.379], [5.467, 9.285, 22.77], [1.962, 6.76, 22.568], [0.571, 4.236, 17.004], [3.772, 4.269, 16.939], [7.207, 1.542, 24.556], [0.214, 9.598, 24.585], [0.212, 1.541, 24.546], [8.92, 1.358, 20.52], [3.714, 8.168, 23.048], [7.207, 6.801, 24.527], [7.17, 4.004, 19.39], [3.747, 7.905, 20.854], [1.809, 8.05, 19.132], [9.022, 0.079, 18.773], [8.954, 6.757, 22.569], [7.216, 9.597, 24.59], [10.183, 9.69, 14.054], [3.818, 5.346, 20.738], [0.177, 0.168, 20.779], [1.961, 5.508, 24.157], [3.681, 10.252, 15.033], [7.207, 2.914, 23.082], [0.119, 2.663, 20.846], [7.159, 9.203, 19.058], [8.959, 5.508, 24.159], [5.534, 2.716, 18.906], [7.211, 7.923, 20.803], [5.465, 0.246, 24.174], [1.965, 1.504, 22.593], [0.057, 3.746, 18.888], [8.962, 9.285, 22.767], [1.965, 0.246, 24.171], [5.406, 10.452, 18.778], [1.979, 1.445, 20.446], [3.682, 9.216, 19.2], [5.458, 7.949, 18.906], [2.446, 3.375, 15.924], [8.6, 7.129, 12.742], [10.274, 6.226, 13.323], [1.067, 6.822, 16.751], [2.54, 5.682, 18.64], [4.417, 5.591, 14.18], [3.245, 8.975, 17.188], [10.455, 9.724, 16.894], [7.24, 5.393, 20.822], [5.627, 5.284, 18.802], [2.008, 3.032, 19.141], [8.52, 9.567, 15.278], [4.698, 9.694, 12.602], [1.911, 0.022, 18.839], [5.61, 1.255, 16.213], [8.89, 3.602, 15.361], [2.112, 0.1, 16.639], [8.74, 2.669, 18.904], [8.621, 1.033, 16.24], [5.37, 6.891, 16.459]]}, "structure_after_r2SCAN": {"cell_angstrom": [10.5, 10.5, 30.0], "elements": "Si O Si Si Si O O Si O O Si O O O O O Si O Si O O O O Si O Si Si O O O O Si O O O Si Si Si O O O Si Si Si Si O Si O O O O O O Si O O Si O O O O O O O O O Si O O Si O O Hf Hf O O O O Hf O Hf O O O O O O O Hf O O O O Hf Hf O O O Hf Hf O O Hf Hf O O O Hf O O O O O O O Hf Hf O Hf O O O O O O O O Hf O Hf O Hf Hf O O Hf O Hf O Hf O Hf Hf O Zr Zr O Ra O O O O O O O Zr O O Ra Ra Zr O O Ra", "tags": "00010100000110000111010101100011010000111011011010101100001101001110101121222121112211121121222212212221221122112221221111221112121121122122111111111111111111111111", "positions_angstrom": [[4.517, 4.554, 6.39], [3.075, 4.313, 7.084], [4.161, 9.939, 6.407], [0.887, 0.291, 13.22], [8.043, 7.101, 6.473], [4.273, 0.674, 10.417], [4.951, 3.144, 5.734], [3.866, 0.668, 8.888], [1.1, 3.578, 8.75], [8.564, 9.489, 8.839], [5.426, 1.963, 6.751], [3.274, 8.202, 13.834], [0.369, 1.388, 12.109], [9.339, 2.092, 8.478], [1.422, 2.11, 6.643], [8.844, 5.83, 5.876], [1.598, 0.598, 7.224], [1.316, 1.065, 14.55], [5.489, 0.171, 11.327], [6.524, 9.747, 10.48], [9.036, 8.365, 6.535], [6.243, 1.486, 11.944], [6.899, 2.22, 7.316], [10.13, 1.342, 16.937], [2.257, 0.732, 8.702], [5.899, 5.964, 11.496], [8.157, 9.743, 10.365], [7.51, 6.721, 7.971], [4.508, 1.939, 8.105], [8.569, 0.456, 6.582], [8.858, 8.616, 11.233], [7.786, 1.283, 12.416], [5.689, 4.797, 7.497], [4.053, 3.559, 14.566], [2.621, 10.382, 6.188], [6.006, 6.187, 8.269], [9.541, 4.578, 6.592], [8.461, 1.982, 7.097], [5.89, 5.918, 9.875], [7.356, 6.372, 12.068], [8.531, 0.651, 11.106], [9.264, 9.726, 7.372], [5.156, 4.589, 14.032], [1.158, 5.349, 13.295], [1.624, 3.633, 7.197], [3.46, 2.198, 16.72], [3.543, 9.781, 13.399], [5.227, 0.574, 5.936], [2.21, 10.131, 12.546], [0.638, 4.596, 6.333], [0.552, 3.908, 12.818], [5.017, 7.252, 7.549], [7.677, 0.36, 13.746], [3.703, 6.843, 13.04], [9.304, 4.631, 8.226], [4.519, 5.859, 5.399], [5.155, 7.275, 5.922], [0.322, 10.137, 7.416], [7.52, 9.863, 16.77], [4.781, 7.085, 11.874], [6.736, 7.377, 5.538], [8.115, 8.127, 14.55], [4.384, 8.617, 5.501], [4.37, 9.854, 8.047], [6.52, 4.505, 14.878], [9.777, 3.484, 10.667], [10.138, 2.81, 12.081], [8.979, 3.137, 6.075], [2.385, 6.05, 12.495], [10.008, 3.449, 9.111], [5.435, 4.66, 12.368], [8.669, 2.62, 12.816], [3.942, 3.895, 22.925], [2.175, 7.473, 20.366], [9.185, 2.484, 22.44], [3.944, 2.523, 24.399], [2.195, 5.013, 22.623], [3.937, 1.125, 20.436], [0.443, 3.899, 22.92], [7.464, 3.606, 20.804], [5.698, 2.218, 20.228], [0.34, 6.385, 20.547], [5.69, 2.485, 22.439], [3.94, 7.783, 24.37], [0.817, 2.385, 16.73], [0.418, 8.884, 20.809], [7.553, 1.125, 20.228], [2.197, 10.27, 22.611], [5.696, 7.498, 20.322], [1.607, 5.081, 14.806], [7.442, 5.344, 24.444], [9.029, 6.203, 18.696], [3.939, 5.341, 24.445], [0.445, 9.153, 22.891], [5.69, 6.491, 24.009], [9.191, 5.01, 22.628], [9.208, 9.018, 18.872], [3.948, 10.579, 24.429], [9.195, 1.229, 24.017], [0.468, 10.1, 19.195], [5.69, 5.011, 22.633], [0.444, 5.344, 24.438], [7.445, 9.15, 22.895], [3.966, 4.962, 19.041], [0.442, 7.783, 24.363], [5.688, 7.738, 22.417], [3.96, 3.624, 20.721], [9.134, 7.545, 20.301], [5.7, 10.268, 22.614], [2.194, 7.743, 22.413], [0.64, 5.043, 17.049], [3.638, 5.296, 16.976], [7.44, 2.525, 24.4], [0.446, 10.581, 24.429], [0.444, 2.524, 24.39], [9.236, 2.313, 20.284], [3.946, 9.151, 22.893], [7.44, 7.784, 24.372], [7.437, 4.941, 19.268], [3.945, 8.89, 20.692], [2.017, 8.788, 18.851], [9.496, 1.127, 18.445], [9.186, 7.74, 22.414], [7.449, 10.58, 24.434], [10.275, 9.654, 13.662], [4.019, 6.372, 20.536], [0.44, 1.11, 20.545], [2.194, 6.491, 24.002], [3.787, 10.652, 14.7], [7.44, 3.897, 22.926], [0.46, 3.629, 20.703], [7.365, 10.073, 18.867], [9.192, 6.491, 24.004], [5.778, 3.618, 18.777], [7.386, 8.904, 20.683], [5.697, 1.229, 24.018], [2.198, 2.487, 22.438], [0.414, 4.98, 19.055], [9.195, 10.268, 22.612], [2.198, 1.229, 24.015], [5.651, 11.324, 18.613], [2.216, 2.255, 20.24], [3.948, 10.099, 18.985], [5.71, 8.799, 18.732], [2.443, 3.859, 16.286], [8.787, 7.476, 12.802], [10.336, 6.305, 13.277], [1.739, 7.406, 16.492], [2.154, 6.126, 18.893], [4.472, 6.099, 14.252], [3.604, 9.647, 17.024], [10.769, 10.283, 16.732], [7.421, 6.346, 20.697], [5.81, 6.139, 18.69], [2.25, 3.631, 18.727], [8.763, 9.966, 15.156], [4.869, 9.775, 12.503], [2.15, 0.79, 18.652], [5.847, 1.832, 15.844], [9.165, 4.323, 15.4], [2.421, 0.648, 16.264], [9.118, 3.693, 18.766], [8.986, 1.543, 15.822], [5.843, 7.53, 16.256]]}, "run_times": ["melt and quench of 2 cells with the learned potential PET-MAD, 64 runs (164 atoms): 1,951 to 5,797 s each on 4 vCPUs (AMD EPYC, Intel Xeon).", "r²SCAN relaxation, 128 runs (164 atoms): 260 to 1,866 s each on 16 vCPUs (AMD EPYC, Intel Xeon).", "HSE06 single point, 4 runs (164 atoms): 632 to 1,075 s each on 16 vCPUs (AMD EPYC, Intel Xeon)."]}